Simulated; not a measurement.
{"formula": "Ni5Pt3", "space_group": "Cmmm", "property": "plasma frequency and Fermi velocity", "method": {"name": "r²SCAN", "program": "The DFT code and BoltzTraP2 26.3.1", "known_error": "In our tests on 28 metals, its plasma frequencies missed the measured ones by 13% in the median and were mostly too high, most of all in the magnets Fe and FeSn, at 1.7 and 2.6 times the measured."}, "notes": ["BoltzTraP2 interpolated the bands from 6174 irreducible k-points. The sums over the Fermi surface are at 300 K, without spin–orbit coupling. The plasma frequency is Drude's, unscreened. All electrons are taken to have one mean free path λ, which isn't calculated. Correlations that make electrons heavier are left out.", "These are the figures of the magnetic order that is given, and can change much with that order.", "The remaining notes are on the crystal's structure and ground state.", "r²SCAN can give a metal moments that are too large, or that the real one lacks, and can choose the wrong order."], "structure": {"cell": {"a": 7.197, "b": 7.467, "c": 3.736}, "sites": [["Ni", "2a", 0, 0, 0], ["Ni", "4e", 0.25, 0.25, 0], ["Ni", "4h", 0.2504, 0, 0.5], ["Pt", "2b", 0.5, 0, 0], ["Pt", "4j", 0, 0.2387, 0.5]], "relaxed_in": "r²SCAN", "starting_structure": "a calculated one from the Alexandria database"}, "values": {"plasma_frequency_eV": 6.22, "rms_fermi_velocity_1e5_m_per_s": 3.82, "resistivity_times_mean_free_path_1e-16_ohm_m2": 6.32, "lowest_plasma_frequency_eV": 6.01, "highest_plasma_frequency_eV": 6.44, "resistivity_times_mean_free_path_along_best_axis_1e-16_ohm_m2": 5.96, "resistivity_times_mean_free_path_along_worst_axis_1e-16_ohm_m2": 6.61, "spin_polarisation_of_current_percent": 23}, "ground_state": {"method": "r²SCAN", "program": "dft", "energy_above_hull_meV_per_atom": 13, "magnetic_order": "ferromagnetic"}, "notes_on_the_results": {"notes": ["The plasma frequency is 6.44 eV along b, 6.20 along c and 6.01 along a, with a root mean square of 6.22.", "The resistivity times λ is 5.96 × 10⁻¹⁶ Ω m² along b, 6.43 along c and 6.61 along a, with a harmonic mean of 6.32.", "The mean plasma frequency is 4.88 eV for the majority spin and 3.86 eV for the minority spin, which add in squares. In these sums the two spins have 0.18 and 1.09 states per eV and atom, with root-mean-square velocities of 7.90 and 2.56 × 10⁵ m/s. With one relaxation time, the current's spin polarisation is 23%, in favour of the majority spin."]}, "run_times": {"this_property": ["r²SCAN single point with band energies, 27 runs (8 atoms, 900 k-points, spin-polarised): from 14 s (bands at 325 k-points) to 26 s (bands at 441 k-points) on 16 vCPUs (AMD EPYC), summing to 9.7 min.", "BoltzTraP2, band interpolation and Boltzmann transport, 4 runs (8 atoms, 21 bands): from 37 s (819 irreducible k-points) to 67 s (2,263 irreducible k-points) on 4 vCPUs (AMD EPYC), summing to 3.2 min.", "BoltzTraP2, band interpolation and Boltzmann transport (8 atoms, 21 bands, 6,174 irreducible k-points): 2.7 min on 32 vCPUs (Intel Xeon).", "Together these used 4.2 vCPU-hours."]}}